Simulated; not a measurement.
{"material": "Ge/ZnS₀.₅Te₀.₅ on Ge(110)", "family": "junctions between semiconductors of different families", "design": {"substrate": "Ge", "face": "110", "first": "Ge", "second": "ZnS0.5Te0.5"}, "junction": "Ge/ZnS₀.₅Te₀.₅ on Ge(110)", "substrate": "Ge", "face": "110", "method": "VASP. Each layer is strained to the substrate's lattice and relaxed in r²SCAN+rVV10. Its band edges are HSE06's, plus the shift that spin–orbit coupling gives the valence edge in r²SCAN. A superlattice of the two, relaxed in r²SCAN, lines them up. An alloy's conduction edge is the centre of its lowest unfolded valley. Its valence edge comes from the centre of its cell's three top levels, split again by the standard three-band formula, with its parents' calculated splitting under this strain and the cell's own strength of spin–orbit coupling.", "check_against_measurements": {"summary": "Against 14 measured junctions between families, the barrier for holes missed by 0.38 eV on average and by up to 0.75. Ten have germanium or its tin alloy as one side, six of them from one laboratory, and all ten steps came out too large in size. Only two join a III–V to a II–VI, and both came out about 0.2 eV too small. The other two, with silicon and copper chloride, came out 0.6 eV too small, and silicon-rich layers were left out of these rules after that was seen. Ten were measured on (001), where the offset depends on the interface's make-up, and all were calculated on (110). Barriers for electrons missed by 0.34 on average, their changes were no better than predicting none, and the gaps weren't scored.", "properties": {"barrier for holes": {"bar": "missed, with values 0.38 eV off on average against a bar of 0.34, though its error in a change is 0.17 where predicting no change has 0.49", "least_change_taken_as_resolved": "0.65 eV"}}, "failed": {"barrier for electrons": "an error in a change of 0.34 eV, against a bar of 0.17 and 0.33 for predicting no change"}}, "limits": "The atoms are at rest and the interfaces abrupt. Each layer is taken as coherent and uniform, whether or not it could be grown so. This method's gaps are mostly too small, by up to about 0.3 eV in cubic III–V compounds, 0.5 in cubic II–VI ones and 0.9 in ZnO, so it can close a narrow gap that is really open. Real interfaces between families mix and dope each other, which is left out. Against the centre of the top levels in cells of 256 atoms, in r²SCAN without spin–orbit coupling, an alloy's valence edge was mostly within 0.04 eV, but up to 0.12 too low in alloys of very unlike anions, whose highest, partly localised level lay up to 0.18 above it. The small cell also mixes the valleys, so the conduction edge can lie 0.3 eV above the cell's lowest level, and is then uncertain by about 0.1.", "definition": "A barrier is the step in energy that a carrier meets in passing from the first layer into the second, as the mean of the superlattice's two interfaces. For electrons it is the second layer's conduction edge less the first's, and for holes the first layer's valence edge less the second's.", "barriers_eV": {"HSE06": {"electrons": 0.433, "holes": 1.114}, "HSE06 with spin–orbit coupling": {"electrons": 0.433, "holes": 1.05}}, "alignment_as_calculated": "of type I, with both carriers in the first layer, though its smaller barrier is near enough to zero for the method's error to change the type", "first_layer": {"material": "Ge", "cell": "four atoms", "unstrained_a_by_Vegards_law_A": 5.65, "mean_strain_in_plane_percent": 0.0, "strain_along_growth_axis_percent": -0.0, "mean_tensile_stress_in_plane_GPa": -0.1, "mean_bond_lengths_A": {"Ge–Ge": 2.447}, "band_gap_eV": {"HSE06": 0.812, "HSE06 with spin–orbit coupling": 0.716}, "HSE06_valleys_above_conduction_edge_eV": {"L": [-0.0, -0.0, 0.0, 0.0], "Γ": [0.09], "Δ": [0.24, 0.24, 0.24], "X": [0.44, 0.44, 0.44]}, "r2SCAN_splitting_of_top_two_valence_bands_eV": 0.0, "structure_before_relaxing": {"cell_A": [[3.995, 0.0, 0.0], [0.0, 5.65, 0.0], [0.0, 0.0, 3.995]], "symbols": ["Ge", "Ge", "Ge", "Ge"], "positions_A": [[0.0, 0.0, 0.999], [0.0, 1.412, 2.996], [1.998, 2.825, 2.996], [1.998, 4.238, 0.999]]}, "structure_after_relaxing": {"cell_A": [[3.995, 0.0, 0.0], [0.0, 5.65, 0.0], [0.0, 0.0, 3.995]], "symbols": ["Ge", "Ge", "Ge", "Ge"], "positions_A": [[0.0, 0.0, 0.999], [0.0, 1.412, 2.996], [1.998, 2.825, 2.996], [1.998, 4.238, 0.999]]}}, "second_layer": {"material": "ZnS0.5Te0.5", "cell": "one special quasirandom structure of 32 atoms", "unstrained_a_by_Vegards_law_A": 5.729, "mean_strain_in_plane_percent": -1.38, "strain_along_growth_axis_percent": 1.07, "mean_tensile_stress_in_plane_GPa": -1.5, "mean_bond_lengths_A": {"Zn–S": 2.352, "Zn–Te": 2.596}, "band_gap_eV": {"HSE06": 2.36, "HSE06 with spin–orbit coupling": 2.2}, "HSE06_valleys_above_conduction_edge_eV": {"Γ": [0.0], "L": [0.86, 0.86, 0.65, 0.66], "X": [0.85, 0.85, 0.66], "Δ": [0.94, 0.95, 0.74]}, "splitting_of_top_two_valence_bands_from_its_parents_under_this_strain_eV": 0.089, "small_cells_own_highest_level_above_the_valence_edge_eV": 0.13, "structure_before_relaxing": {"cell_A": [[7.99, 0.0, 0.0], [0.0, 11.3, 0.0], [0.0, 0.0, 8.17]], "symbols": ["Zn", "S", "Zn", "S", "Zn", "S", "Zn", "S", "Zn", "Te", "Zn", "S", "Zn", "S", "Zn", "Te", "Zn", "Te", "Zn", "S", "Zn", "S", "Zn", "Te", "Zn", "Te", "Zn", "Te", "Zn", "Te", "Zn", "Te"], "positions_A": [[0.0, 0.0, 1.021], [0.0, 1.412, 3.064], [1.998, 2.825, 3.064], [1.998, 4.238, 1.021], [0.0, 0.0, 5.106], [0.0, 1.412, 7.149], [1.998, 2.825, 7.149], [1.998, 4.238, 5.106], [0.0, 5.65, 1.021], [0.0, 7.062, 3.064], [1.998, 8.475, 3.064], [1.998, 9.888, 1.021], [0.0, 5.65, 5.106], [0.0, 7.062, 7.149], [1.998, 8.475, 7.149], [1.998, 9.888, 5.106], [3.995, 0.0, 1.021], [3.995, 1.412, 3.064], [5.993, 2.825, 3.064], [5.993, 4.238, 1.021], [3.995, 0.0, 5.106], [3.995, 1.412, 7.149], [5.993, 2.825, 7.149], [5.993, 4.238, 5.106], [3.995, 5.65, 1.021], [3.995, 7.062, 3.064], [5.993, 8.475, 3.064], [5.993, 9.888, 1.021], [3.995, 5.65, 5.106], [3.995, 7.062, 7.149], [5.993, 8.475, 7.149], [5.993, 9.888, 5.106]]}, "structure_after_relaxing": {"cell_A": [[7.99, 0.0, 0.0], [0.0, 11.3, 0.0], [0.0, 0.0, 8.189]], "symbols": ["Zn", "S", "Zn", "S", "Zn", "S", "Zn", "S", "Zn", "Te", "Zn", "S", "Zn", "S", "Zn", "Te", "Zn", "Te", "Zn", "S", "Zn", "S", "Zn", "Te", "Zn", "Te", "Zn", "Te", "Zn", "Te", "Zn", "Te"], "positions_A": [[0.136, 0.192, 1.01], [0.072, 1.493, 3.004], [1.86, 2.993, 3.054], [1.955, 4.14, 0.974], [0.024, 0.359, 5.1], [0.051, 1.481, 7.208], [1.97, 2.836, 7.188], [1.915, 4.111, 5.173], [0.022, 5.484, 0.885], [0.038, 6.965, 3.044], [1.98, 8.667, 2.866], [1.926, 9.979, 0.947], [0.156, 5.645, 5.304], [0.081, 6.951, 7.237], [1.848, 8.487, 7.326], [1.955, 9.947, 5.15], [3.815, 0.03, 0.849], [3.965, 1.478, 3.028], [6.177, 2.835, 2.882], [6.065, 4.132, 0.953], [3.976, 0.221, 5.324], [3.94, 1.523, 7.243], [6.015, 2.678, 7.308], [6.028, 4.138, 5.147], [4.014, 5.307, 1.003], [3.922, 6.948, 3.017], [5.966, 8.495, 3.099], [6.022, 9.96, 0.981], [3.79, 5.464, 5.128], [3.966, 6.971, 7.21], [6.195, 8.309, 7.179], [6.039, 9.983, 5.194]]}}, "superlattice_before_relaxing": {"cell_A": [[7.99, 0.0, 0.0], [0.0, 11.3, 0.0], [0.0, 0.0, 32.358]], "symbols": ["Ge", "Ge", "Ge", "Ge", "Ge", "Ge", "Ge", "Ge", "Ge", "Ge", "Ge", "Ge", "Ge", "Ge", "Ge", "Ge", "Ge", "Ge", "Ge", "Ge", "Ge", "Ge", "Ge", "Ge", "Ge", "Ge", "Ge", "Ge", "Ge", "Ge", "Ge", "Ge", "Ge", "Ge", "Ge", "Ge", "Ge", "Ge", "Ge", "Ge", "Ge", "Ge", "Ge", "Ge", "Ge", "Ge", "Ge", "Ge", "Ge", "Ge", "Ge", "Ge", "Ge", "Ge", "Ge", "Ge", "Ge", "Ge", "Ge", "Ge", "Ge", "Ge", "Ge", "Ge", "Zn", "S", "Zn", "S", "Zn", "S", "Zn", "S", "Zn", "Te", "Zn", "S", "Zn", "S", "Zn", "Te", "Zn", "Te", "Zn", "S", "Zn", "S", "Zn", "Te", "Zn", "Te", "Zn", "Te", "Zn", "Te", "Zn", "Te", "Zn", "S", "Zn", "S", "Zn", "S", "Zn", "S", "Zn", "Te", "Zn", "S", "Zn", "S", "Zn", "Te", "Zn", "Te", "Zn", "S", "Zn", "S", "Zn", "Te", "Zn", "Te", "Zn", "Te", "Zn", "Te", "Zn", "Te"], "positions_A": [[7.99, 0.0, 0.999], [7.99, 1.412, 2.996], [1.998, 2.825, 2.996], [1.998, 4.238, 0.999], [7.99, 0.0, 4.994], [7.99, 1.412, 6.992], [1.998, 2.825, 6.992], [1.998, 4.238, 4.994], [7.99, 0.0, 8.989], [7.99, 1.412, 10.987], [1.998, 2.825, 10.987], [1.998, 4.238, 8.989], [7.99, 0.0, 12.984], [7.99, 1.412, 14.982], [1.998, 2.825, 14.982], [1.998, 4.238, 12.984], [7.99, 5.65, 0.999], [7.99, 7.062, 2.996], [1.998, 8.475, 2.996], [1.998, 9.888, 0.999], [7.99, 5.65, 4.994], [7.99, 7.062, 6.992], [1.998, 8.475, 6.992], [1.998, 9.888, 4.994], [7.99, 5.65, 8.989], [7.99, 7.062, 10.987], [1.998, 8.475, 10.987], [1.998, 9.888, 8.989], [7.99, 5.65, 12.984], [7.99, 7.062, 14.982], [1.998, 8.475, 14.982], [1.998, 9.888, 12.984], [3.995, 0.0, 0.999], [3.995, 1.412, 2.996], [5.993, 2.825, 2.996], [5.993, 4.238, 0.999], [3.995, 0.0, 4.994], [3.995, 1.412, 6.992], [5.993, 2.825, 6.992], [5.993, 4.238, 4.994], [3.995, 0.0, 8.989], [3.995, 1.412, 10.987], [5.993, 2.825, 10.987], [5.993, 4.238, 8.989], [3.995, 0.0, 12.984], [3.995, 1.412, 14.982], [5.993, 2.825, 14.982], [5.993, 4.238, 12.984], [3.995, 5.65, 0.999], [3.995, 7.062, 2.996], [5.993, 8.475, 2.996], [5.993, 9.888, 0.999], [3.995, 5.65, 4.994], [3.995, 7.062, 6.992], [5.993, 8.475, 6.992], [5.993, 9.888, 4.994], [3.995, 5.65, 8.989], [3.995, 7.062, 10.987], [5.993, 8.475, 10.987], [5.993, 9.888, 8.989], [3.995, 5.65, 12.984], [3.995, 7.062, 14.982], [5.993, 8.475, 14.982], [5.993, 9.888, 12.984], [0.136, 0.192, 16.991], [0.072, 1.493, 18.985], [1.86, 2.993, 19.035], [1.955, 4.14, 16.955], [0.024, 0.359, 21.08], [0.051, 1.481, 23.189], [1.97, 2.836, 23.169], [1.915, 4.111, 21.154], [0.022, 5.484, 16.865], [0.038, 6.965, 19.025], [1.98, 8.667, 18.847], [1.926, 9.979, 16.927], [0.156, 5.645, 21.285], [0.081, 6.951, 23.218], [1.848, 8.487, 23.307], [1.955, 9.947, 21.13], [3.815, 0.03, 16.83], [3.965, 1.478, 19.009], [6.177, 2.835, 18.862], [6.065, 4.132, 16.933], [3.976, 0.221, 21.305], [3.94, 1.523, 23.223], [6.015, 2.678, 23.289], [6.028, 4.138, 21.128], [4.014, 5.307, 16.984], [3.922, 6.948, 18.998], [5.966, 8.495, 19.08], [6.022, 9.96, 16.962], [3.79, 5.464, 21.108], [3.966, 6.971, 23.19], [6.195, 8.309, 23.16], [6.039, 9.983, 21.175], [0.136, 0.192, 25.18], [0.072, 1.493, 27.173], [1.86, 2.993, 27.224], [1.955, 4.14, 25.143], [0.024, 0.359, 29.269], [0.051, 1.481, 31.377], [1.97, 2.836, 31.357], [1.915, 4.111, 29.342], [0.022, 5.484, 25.054], [0.038, 6.965, 27.213], [1.98, 8.667, 27.035], [1.926, 9.979, 25.116], [0.156, 5.645, 29.474], [0.081, 6.951, 31.406], [1.848, 8.487, 31.495], [1.955, 9.947, 29.319], [3.815, 0.03, 25.019], [3.965, 1.478, 27.197], [6.177, 2.835, 27.051], [6.065, 4.132, 25.122], [3.976, 0.221, 29.493], [3.94, 1.523, 31.412], [6.015, 2.678, 31.477], [6.028, 4.138, 29.317], [4.014, 5.307, 25.172], [3.922, 6.948, 27.186], [5.966, 8.495, 27.268], [6.022, 9.96, 25.15], [3.79, 5.464, 29.297], [3.966, 6.971, 31.379], [6.195, 8.309, 31.349], [6.039, 9.983, 29.363]]}, "superlattice_after_relaxing": {"cell_A": [[7.99, 0.0, 0.0], [0.0, 11.3, 0.0], [0.0, 0.0, 32.358]], "symbols": ["Ge", "Ge", "Ge", "Ge", "Ge", "Ge", "Ge", "Ge", "Ge", "Ge", "Ge", "Ge", "Ge", "Ge", "Ge", "Ge", "Ge", "Ge", "Ge", "Ge", "Ge", "Ge", "Ge", "Ge", "Ge", "Ge", "Ge", "Ge", "Ge", "Ge", "Ge", "Ge", "Ge", "Ge", "Ge", "Ge", "Ge", "Ge", "Ge", "Ge", "Ge", "Ge", "Ge", "Ge", "Ge", "Ge", "Ge", "Ge", "Ge", "Ge", "Ge", "Ge", "Ge", "Ge", "Ge", "Ge", "Ge", "Ge", "Ge", "Ge", "Ge", "Ge", "Ge", "Ge", "Zn", "S", "Zn", "S", "Zn", "S", "Zn", "S", "Zn", "Te", "Zn", "S", "Zn", "S", "Zn", "Te", "Zn", "Te", "Zn", "S", "Zn", "S", "Zn", "Te", "Zn", "Te", "Zn", "Te", "Zn", "Te", "Zn", "Te", "Zn", "S", "Zn", "S", "Zn", "S", "Zn", "S", "Zn", "Te", "Zn", "S", "Zn", "S", "Zn", "Te", "Zn", "Te", "Zn", "S", "Zn", "S", "Zn", "Te", "Zn", "Te", "Zn", "Te", "Zn", "Te", "Zn", "Te"], "positions_A": [[7.994, 0.084, 1.048], [7.987, 1.571, 3.001], [1.994, 2.964, 3.001], [1.991, 4.243, 0.926], [7.994, 0.122, 4.982], [7.995, 1.558, 6.976], [1.998, 2.976, 6.994], [2.005, 4.383, 4.992], [7.993, 0.151, 8.982], [7.989, 1.537, 11.001], [2.0, 2.944, 11.006], [1.997, 4.37, 9.007], [7.995, 0.144, 13.02], [8.021, 1.477, 15.078], [1.995, 2.898, 14.894], [2.003, 4.415, 12.969], [7.996, 5.662, 1.082], [7.987, 7.238, 2.968], [2.0, 8.647, 2.995], [1.968, 9.953, 0.925], [7.993, 5.794, 4.96], [7.996, 7.199, 6.968], [1.999, 8.616, 7.018], [2.005, 10.018, 5.016], [7.994, 5.789, 8.967], [7.987, 7.212, 10.95], [1.999, 8.618, 11.008], [1.997, 10.037, 9.01], [7.998, 5.809, 12.941], [8.004, 7.05, 15.032], [1.995, 8.489, 14.935], [2.006, 10.035, 13.02], [3.991, 0.029, 1.025], [4.002, 1.556, 2.965], [6.0, 2.978, 3.043], [6.008, 4.231, 0.964], [3.996, 0.138, 4.97], [3.994, 1.562, 6.966], [5.996, 2.97, 7.015], [5.989, 4.388, 5.028], [3.997, 0.146, 8.961], [4.003, 1.54, 10.968], [5.996, 2.96, 11.023], [5.998, 4.373, 9.019], [3.999, 0.159, 12.983], [3.966, 1.474, 15.042], [5.997, 2.84, 14.922], [5.99, 4.4, 13.011], [3.999, 5.595, 1.182], [4.001, 7.226, 3.002], [5.993, 8.662, 2.996], [6.022, 9.944, 0.913], [3.996, 5.808, 4.998], [3.994, 7.202, 6.998], [5.995, 8.609, 7.001], [5.99, 10.023, 5.015], [3.997, 5.782, 8.982], [4.004, 7.216, 10.953], [5.996, 8.634, 10.971], [5.998, 10.039, 8.978], [3.99, 5.824, 12.944], [3.99, 7.049, 15.043], [6.001, 8.419, 14.826], [5.992, 10.029, 12.983], [0.165, 0.106, 17.038], [0.06, 1.383, 19.046], [1.858, 2.87, 19.043], [1.978, 4.105, 16.956], [0.023, 0.24, 21.118], [0.05, 1.357, 23.207], [1.975, 2.703, 23.173], [1.916, 3.976, 21.168], [0.013, 5.462, 16.828], [0.049, 6.799, 19.085], [1.98, 8.492, 18.863], [1.954, 9.814, 16.942], [0.158, 5.503, 21.333], [0.076, 6.827, 23.24], [1.847, 8.356, 23.289], [1.951, 9.822, 21.12], [3.799, -0.046, 16.874], [3.952, 1.354, 19.068], [6.15, 2.707, 18.842], [6.024, 4.094, 16.923], [3.976, 0.084, 21.346], [3.941, 1.386, 23.253], [6.01, 2.548, 23.278], [6.031, 4.003, 21.119], [4.004, 5.416, 16.804], [3.918, 6.794, 19.009], [5.973, 8.3, 19.092], [6.008, 9.858, 17.025], [3.793, 5.317, 21.12], [3.964, 6.843, 23.188], [6.191, 8.181, 23.139], [6.041, 9.852, 21.151], [0.138, 0.052, 25.175], [0.068, 1.371, 27.148], [1.858, 2.865, 27.192], [1.956, 4.02, 25.131], [0.015, 0.227, 29.232], [0.023, 1.358, 31.363], [1.974, 2.774, 31.374], [1.909, 3.966, 29.299], [0.018, 5.356, 25.066], [0.044, 6.825, 27.232], [1.981, 8.525, 26.993], [1.93, 9.845, 25.09], [0.143, 5.488, 29.492], [0.03, 6.891, 31.396], [1.813, 8.433, 31.457], [1.946, 9.823, 29.244], [3.821, -0.108, 25.046], [3.962, 1.349, 27.212], [6.169, 2.703, 27.012], [6.058, 4.01, 25.099], [3.979, 0.06, 29.498], [3.97, 1.375, 31.427], [6.011, 2.647, 31.518], [6.033, 3.981, 29.277], [4.013, 5.187, 25.175], [3.923, 6.81, 27.207], [5.973, 8.351, 27.25], [6.025, 9.82, 25.139], [3.799, 5.289, 29.309], [3.979, 6.956, 31.306], [6.192, 8.382, 31.474], [6.046, 9.854, 29.333]]}, "run_times": ["r²SCAN+rVV10 relaxation of a strained layer in VASP, 2 runs (4 to 32 atoms): 65 to 2,080 s each on 16 vCPUs (AMD EPYC, Intel Xeon).", "r²SCAN and HSE06 levels of a strained layer in VASP, 2 runs (4 to 32 atoms): 246 to 1,336 s each on 16 vCPUs (AMD EPYC, Intel Xeon).", "r²SCAN levels of a strained layer, without and with spin–orbit coupling, in VASP, 2 runs (4 to 32 atoms): 62 to 569 s each on 16 vCPUs (AMD EPYC, Intel Xeon).", "r²SCAN relaxation of the superlattice in VASP (128 atoms): 4,223 s on 60 vCPUs (AMD EPYC)."]}